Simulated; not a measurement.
{"formula": "MnScCl5", "space_group": "C2/c", "property": "relaxed structure and formation energy", "method": {"name": "r²SCAN+U+rVV10 (U = 1.7 eV on Mn)", "program": "dft", "known_error": "On oxides and halides with a U in our tests, it missed measured formation enthalpies by 0.03 eV per atom and volumes by 2% on average. Its competing phases and elements may have used any of our builds. Put on one zero, their energies agreed within 0.13 meV per atom in nine of ten, but about one magnetic run in fifty ended in another state."}, "notes": ["A learned potential took the relaxation's first steps, and DFT finished it. No distortion of lower symmetry was looked for, except any that an order of spins or orbitals brings, so the crystal may be unstable against one.", "The hull is built from a list of measured and predicted phases of these elements, in the same method. Most of those were relaxed by a learned potential and then loosely by DFT, which in a few left the potential's cell as it was.", "The energies of the metals with a U, and of O₂, F₂ and Cl₂, each have a shift that is fitted to measured formation enthalpies.", "A label such as Cl1 counts that element's sites, in the structure's order.", "Our list of phases has no other structure of this formula, so none was compared.", "In our tests on five chlorides and bromides, the gap in r²SCAN with a U was up to 1.5 eV too narrow.", "r²SCAN+U+rVV10 can choose the wrong magnetic order, or give one to a crystal that really has none."], "values": {"formation_energy_eV_per_atom": -1.995, "energy_above_hull_meV_per_atom": 92, "band_gap_eV": 3.59, "gap_is_direct": false, "least_direct_gap_eV": 3.6, "density_g_per_cm3": 2.49, "volume_Å3_per_atom": 26.35, "magnetic_order": "antiferromagnetic", "kind_of_order_is_decided_in_this_method": true, "net_moment_μB_per_formula_unit": 0.0, "dimensions_of_bonding": 3, "is_polar": false, "nearest_neighbours_Å": {"Mn–Cl": 2.37, "Sc–Cl": 2.48}, "neighbours": {"Mn": "4 Cl (2 at 2.37 and 2 at 2.39 Å) [MnCl₄ tetrahedron, angles 99 to 126°]", "Sc": "6 Cl (4 at 2.48 and 2 at 2.50 Å) [ScCl₆ octahedron, angles 87 to 93°]", "Cl1": "2 Sc at 2.50 Å (157° apart)", "Cl2": "1 Mn at 2.39 Å and 1 Sc at 2.48 Å (Mn–Cl–Sc 126°)", "Cl3": "1 Mn at 2.37 Å and 1 Sc at 2.48 Å (Mn–Cl–Sc 123°)"}, "lowest_mixture_of_other_formulas": [{"formula": "ScCl3", "space_group": "R-3", "share_of_atoms": 0.571, "formation_energy_eV_per_atom": -2.426, "structure_is_from": "the Materials Project"}, {"formula": "MnCl2", "space_group": "R-3m", "share_of_atoms": 0.429, "formation_energy_eV_per_atom": -1.635, "structure_is_from": "the Materials Project"}], "energy_above_that_mixture_meV_per_atom": 92}, "structure": {"cell": {"a": 9.715, "b": 8.889, "c": 9.856, "beta": 119.89}, "sites": [["Mn", "4e", 0, 0.1428, 0.25], ["Sc", "4c", 0.25, 0.25, 0], ["Cl", "4e", 0, 0.694, 0.25], ["Cl", "8f", 0.1132, 0.3152, 0.1474], ["Cl", "8f", 0.1821, -0.021, 0.986]], "relaxed_in": "r²SCAN+U+rVV10 (U = 1.7 eV on Mn)", "before_relaxation": {"source": "a calculated one from the Alexandria database", "space_group": "C2/c", "cell": {"a": 9.861, "b": 9.827, "c": 9.756, "beta": 120.28}, "sites": [["Mn", "4e", 0, 0.1245, 0.25], ["Sc", "4c", 0.25, 0.25, 0], ["Cl", "4e", 0, 0.6897, 0.25], ["Cl", "8f", 0.1155, 0.2837, 0.1569], ["Cl", "8f", 0.1867, 0.0006, 0.9703]]}}, "notes_on_the_results": {"notes": ["Through its 4 Cl, Mn shares corners with 4 Sc. Through its 6 Cl, Sc shares corners with 4 Mn and 2 Sc (Sc–Cl–Sc 157°).", "The formation energy is relative to Mn's fitted energy, hcp Sc (ferromagnetic in r²SCAN+rVV10, unlike the real metal; the moments lower that metal by about 40 meV per Sc atom) and Cl₂'s fitted energy.", "Occupations of the d shells' natural orbitals, out of 1 for each spin, with U = 1.7 eV on Mn: Mn, majority 1.00 × 2, 0.99 × 3 and minority 0.08, 0.07, 0.06, 0.04, 0.03.", "The band gap is indirect, from Γ to a point near k = (0.5, 0, −0.5). The least direct gap lies at Γ. Here k is in the reciprocal axes of the conventional cell."]}, "run_times": {"relaxation_and_ground_state": ["The learned potential PET-OMat, first guess at the structure, which DFT may not use (14 atoms): 13 s on 4 vCPUs (AMD EPYC).", "r²SCAN+U+rVV10 single point, 18 runs (spin-polarised): from 4 s (28 atoms, 8 k-points, light settings) to 26 s (14 atoms, 128 k-points) on 16 vCPUs, summing to 3.9 min.", "r²SCAN+U+rVV10 single point, 5 runs (14 atoms, spin-polarised, light settings): from 14 s (18 k-points) to 23 s (24 k-points) on 4 vCPUs (Intel Xeon), summing to 95 s.", "r²SCAN+U+rVV10 relaxation, 4 runs (14 atoms, spin-polarised): from 5 s (30 k-points, 2 steps) to 58 s (32 k-points, 7 steps) on 16 vCPUs, summing to 77 s.", "r²SCAN+U+rVV10 single point with band energies, 2 runs (14 atoms, 128 k-points, spin-polarised): 54 s (bands at 76 k-points) and 70 s (bands at 21 k-points) on 16 vCPUs (Intel Xeon).", "Together these used 2.0 vCPU-hours."]}}